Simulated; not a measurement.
{"film": "Ti5Si3", "face": "Ti₅Si₃(0001)", "precursor": "Ti(N(CH3)2)2Cl2", "co_reactants": ["SiH4"], "about": "A calculated cycle of thermal atomic layer deposition (ALD), in growth on one face of the film itself, so it says nothing of nucleation on another material. Its values are calculated, and use a measurement only where they say so. The precursor and the process may never have been tried, and volatility wasn't calculated. * marks an adsorbed species, (g) a gas and (s) a solid. Formulas show which atoms are joined, and no multiple bonds.", "caveat": "In rev-vdW-DF2's tests of this slab with Cl, CO and an adatom, a finer k-mesh than the energies' moved an energy of adsorption by up to 0.005 eV (0.2%), and more held layers by 0.08 eV (3.8%), where the percentages are of those energies' mean size. The moments lie in the slab's held underside, and the calculated crystal has none. They vary by a few μB a cell with the method and the k-mesh, at little cost in energy. r²SCAN+rVV10 would make the clean slab a stronger magnet, and 10 meV an atom lower than without spin, but that state isn't used.", "series": ["Thermal ALD on Ti₅Si₃(0001) with SiH4, in which the metal's precursor changes", "Thermal ALD on Ti₅Si₃(0001) from Ti(N(CH3)2)2Cl2, in which the co-reactant changes", "Thermal ALD from Ti(N(CH3)2)2Cl2 and SiH4, in which the film or its face changes"], "conditions": "Ti(N(CH3)2)2Cl2 at 10 Pa for 2 s, then SiH4 at 100 Pa for 10 s, each followed by 5 s in vacuum.", "method": {"slab": "The slab was cut from the crystal at rev-vdW-DF2's lattice (a = 7.444, c = 5.105 Å), and is 7.7 Å thick, with its lowest 53% of atoms held and Si and Ti outermost. In rev-vdW-DF2 it had the lowest surface energy of 13 endings of 3 low-index faces that aren't polar, each in its smallest cell, at chemical potentials midway between those of the film's equilibria with its two neighbouring solids. It's a magnet in rev-vdW-DF2, with up to 0.3 μB on an atom, and the learned potentials that proposed its structures take no spin.", "dft": "Plane-wave PAW DFT in our DFT code. Each adsorbed fragment and each step was calculated alone on a slab about 11 to 14 Å wide. Learned potentials proposed poses and paths, and rev-vdW-DF2 gave the structures and the adsorbates' harmonic vibrations. r²SCAN+rVV10, optB88-vdW and RPBE are single points on those. optB88-vdW is close kin to rev-vdW-DF2, so their agreement shows little. RPBE has no dispersion, and can leave a molecule unbound on those structures, which acts as a false barrier to its landing, so its kinetics means little for bulky precursors. r²SCAN+rVV10 would make this slab a magnet, so for states with a moment it ran without spin, and rev-vdW-DF2's change with spin was added. ", "network": "The steps were listed by rule: the loss of each ligand, the scissions of small fragments, chosen transfers of H and of ligands, and the ways to volatile products. A step outside that list may be faster. A metal complex or silane that any of our cycles doses is taken only in the pose in which it lands, even where a step makes it on the face. Some have a form that is lower by 0.2 to about 2 eV, so such a step can be far too slow. A larger ligand breaks down only by the one or two routes that a rough search with the learned potential PET-MAD found easiest, and takes H in one order. That choice matters: for one Ru precursor, adding other cycles' carbon fragments cut the growth 7 to 600 times, and the precursor's own deposition thousands of times.", "rates": "Harmonic transition-state theory, on the adsorbates' own modes less a saddle's lowest, with those under 50 cm⁻¹ raised to that, and ideal gases with their full entropy. There's no tunnelling, and equivalent paths count once. Diffusion and a molecule's landing in its adsorbed state are assumed to have no barrier. An atom joins or leaves a solid, with no barrier, as a bare adatom. On a flat face a lone one usually lies well above the solid, so the last ligand may leave more easily at a real step or island. A metal atom can also do so with one of the face's O, as at a kink, and in a further run with one halogen. Either can give etching, which may or may not be real. Where DFT's layers of a compound film's own elements, or of Al or Zn, gather into islands, atoms also pass straight between those and the solids, which can speed etching as well as growth, though a step's values are a lone adatom's. Other atoms first have to leave theirs.", "simulation": "Our own mean-field rate equations, with 15 sites a nm² and nothing fitted to measurements, ran from the clean face for up to 100 cycles. Residues can go on building up for thousands, so even a growth that isn't marked as still changing may later fall, or stop. By-products never return, one with a metal, Si or B but no C or H leaves no faster than its vapour pressure in that functional allows (where it isn't also a reactant, and the calculated solids and 100 Pa of O2 can make it up; RPBE's is often many powers of ten above the others', and can give false etching), and the face keeps its structure. In a cycle, residues stay on top and block the face, and a solid that their chemical potentials favour is only noted. The precursor was also run by itself, on the steps that all its cycles on this face share, and once more with its metal's carbides, nitrides, oxides and phosphides free to grow and one atomic layer of the film within reach. Any carbon of its own can also become graphite, with no barrier, in a third such run, and in no other. In those three its own O, and its N except on a nitride, are crowded as its other fragments are. No other solid has a surface of its own, so the model can miss the growth of an oxide that ends a real window. The cycles ended sooner only where they repeated exactly, or were very slow to integrate. Any others are marked as still changing if their deposit varied by over 5% plus 0.005 atoms a nm² in the last 30, unless they swing. A swing's mean can depend on the time steps. The metal and each calculated compound of the film's two elements can grow, with no barrier to nucleation or to mixing, though a bare metal atom reaches a compound only through its pure solid, and one atomic layer of the earlier film can react in each cycle, or in the whole of a reactant's run by itself. Many windows rest on that depth. Si or B that nothing takes up stays adsorbed, so its dose limits itself by assumption. Bare foreign adatoms that are under 1e-20 a site name no solid, unless the face also holds islands of them, or bare carbon chains.", "crowding": "A fragment's binding weakens as in DFT's layers of it, or of one with the same two or more atoms other than H, and steeply beyond the densest, which a small cell can make too sharp for a large ligand. Any other, and NH3, is raised by the layer's spreading pressure times its van der Waals footprint, and if it's volatile by at most its binding. Any attraction in DFT's layers is left out, unless single atoms gather into islands. A gas with a calculated vapour pressure counts as volatile above 1e-4 Pa, a sharp switch that can itself start or stop the growth. Only this cycle's own layers lend their curves, so another cycle on this face may crowd the same fragment differently. A molecule that may lie on top of the layer takes almost no room, so one that evaporates slowly can pile up past a layer. A metal complex's saddle is raised as its reactants are, and any other by the mean of its two sides. There are no hydrogen bonds between unlike species, so NH3 and H2O are hindered too much. In 5678 of our rev-vdW-DF2 calculations of a fragment or a saddle in a layer of another, made after this rule was chosen, the mean rise was 0.52 eV, and 0.80 eV by this rule, whose mean error was 0.50 eV (77% of the rises' mean size). 40% of those layers were of O, CO, Cl or F, and 75% on pure metals. A full layer can jam, since a step's products need their whole size in it, which can give a false lack of growth. Growth can be very sensitive to those sizes: making one residue 7% smaller cut one cycle's a hundredfold, and giving fragments that differ only in H their own sizes, in place of one, moved some onsets by over 200 K, in several functionals alike. The model also assumes that H crowds only H, that bare metal atoms crowd only each other, that a co-reactant's own O, N, halogen, Si, B, Al or Zn species crowd only each other (but for O beside a halide or oxide precursor), and that all the rest crowd each other. In DFT's layers those groups do crowd each other. The assumption stands in for a real layer's defects and for reactions on top of it, so the groups' amounts can add up to more than a real face holds. One further run has a single group. Where a layer was calculated in two cells, and its lone fragment binds more strongly in the wider one than in the narrower, that gain is left out, as is any smaller repulsion."}, "checks_against_measurements": ["This model missed our pass mark against published processes (70% of each outcome right, and temperatures within 50 K, better than guessing their median and 75% in order). So did an earlier version, whose cases guided its changes. It ran at its own doses, on flat faces, and is fitted to no case, but wasn't built blind to any. Growth counted, self-limited or not, at any temperature that the paper tried, unless one foreign solid stayed favoured. The figures are rev-vdW-DF2's. Its new cases are too few for a pass. Of 6 processes that grew the metal, it grew it in 3, but all of those are just old cases with one more dose. In 6 that grew an oxide or a nitride, it grew no metal, but nothing else either. For 7 precursors, its temperatures of decomposition were a mean 219 K from the published ones (42% of the absolute temperature; +162 K with its sign), or 120 K (23%; +40 K) if their carbon can become graphite, against 85 K for guessing their median. Many of the published ones are only upper bounds, and one is disputed. On the old cases, which are no test of the changes, it grew the metal in 19 of the 24 that did (RPBE in 4, and rev-vdW-DF2 in 2 if every adsorbate crowds every other), and wrongly in 3 of the 11 that didn't. It was off by 78 K (16%; +58 K) in 18 lowest reported temperatures of growth, against 47 K for guessing, and by 267 K (50%; +255 K) in 8 of decomposition, or 126 K (24%; +37 K) with graphite, against 86 K. Temperatures outside 50 to 650 °C count as those ends, and without graphite 9 of the 15 precursors didn't decompose below 650 °C. Most of the processes that grew the metal burn the ligands of Ru, Rh or Ir, and none confirms the model's growth from a chloride, or of a silicide or an aluminide.", "The model also missed our pass mark on published processes for Co, Cu, Ni, Pt, W and four nitrides, with no silicide or aluminide among them. They were listed beforehand, but the model was then changed after runs on closely related cycles, and a few weren't calculated. In rev-vdW-DF2 it grew the metal in 13 of 15 that did (7 if every adsorbate crowds every other, and 4 in RPBE), though two of those were only a Cu precursor's own decomposition. The count stayed at 13 until more of nitrogen's steps were added, which made it 14, but that came after these results had been seen, so the gain is no test. It grew the metal in just 2 of 12 more that had been set aside as poorer tests. It grew a conducting nitride in 2 of 10 that did, and only from 450 °C. Of 28 that gave an oxide, another nitride or nothing, it wrongly grew the conductor in 11 (4 with that crowding), and nothing in 14. With O₂ or O₃ as the only co-reactant, all 12 processes of Co, Cu, Ni and W really gave oxides, but it gave the metal in 7. It was off by a mean 122 K (23% of the absolute temperature; +89 K with its sign) in 11 lowest reported temperatures of growth, most of all on the nitrides, against 79 K for guessing their median. In 11 temperatures of decomposition, many only bounds and none on Cu or Ni, it was off by 264 K (51%; +264 K), or 135 K (26%; +84 K) with graphite, against 66 K. Those figures count as 650 °C the 2 that didn't grow below that, and the 7 that didn't decompose (1 with graphite).", "Against the tabulated enthalpies of 26 whole reactions of 12 precursors (halides, carbonyls and RuO₄), for each molecule of precursor, the mean absolute error was 1.57 eV (47% of the mean size) in rev-vdW-DF2, 1.59 (47%) in r²SCAN+rVV10, 1.94 (57%) in optB88-vdW and 1.76 (52%) in RPBE. Every one was too far uphill in every method, so the methods' spread doesn't show this error. VASP repeated three of them in all but RPBE, and was a further 0.05 to 0.36 eV uphill (2% to 13% of the error). In rev-vdW-DF2, 93 differences between them of over 0.3 eV (5.1 on average) were 15% off, and 95% had the right sign. So rev-vdW-DF2 missed our pass mark (0.5 eV and 15%). For 3 that burn two precursors' ligands, the mean absolute error was 5.53 eV (8.9% of the mean size) in rev-vdW-DF2, 4.46 (7.1%) in r²SCAN+rVV10, 5.67 (9.1%) in optB88-vdW and 4.88 (7.8%) in RPBE. So rev-vdW-DF2 missed our pass mark (the same).", "Against 15 barriers of small molecules on Ru, Rh, Ir and NiAl, derived from measurements (three are those of functionals that match molecular beams, one of them RPBE), the mean absolute error was 0.41 eV (46% of the mean size) in rev-vdW-DF2, 0.50 (55%) in r²SCAN+rVV10, 0.35 (39%) in optB88-vdW and 0.16 (18%) in RPBE. On average rev-vdW-DF2 put the 7 from the gas 0.56 eV (77%) too low, the 5 splittings on the surface 0.29 eV (31%) too low and the 3 recombinations 0.28 eV (22%) too high. In rev-vdW-DF2, 29 differences between them of over 0.2 eV (0.87 on average) were 58% off, and 86% had the right sign. So rev-vdW-DF2 missed our pass mark (0.2 eV and 25%, with differences under 50% off and 85% right in sign). RPBE met it. Trends between faces are barely tested. No measured case had a halogen, a precursor or a large ligand, or was on Mo or a silicide.", "Against 9 binding energies of H, O and small molecules on Ru, Rh and Ir, derived from measurements, the mean absolute error was 0.33 eV (29% of the mean size) in rev-vdW-DF2, 0.49 (43%) in r²SCAN+rVV10, 0.33 (29%) in optB88-vdW and 0.29 (25%) in RPBE. In rev-vdW-DF2, all of them were too strong. RPBE's error is mostly that of NH₃ and two alkanes, which it binds too weakly or not at all. In rev-vdW-DF2, 7 differences between them of over 0.2 eV (0.61 on average) were 25% off, and 100% had the right sign. So rev-vdW-DF2 missed our pass mark (0.2 eV and 25%, with differences under 50% off and 85% right in sign). Trends between faces are barely tested. No measured case had a halogen, a precursor or a large ligand, or was on Mo or a compound."], "this_network": {"fragments": 75, "steps": {"with a saddle": 113, "with no saddle on their lowest proposed path": 7, "with an estimated top": 5, "dropped, since a fragment of theirs falls apart by itself": 1}, "layers": 18}, "how_steps_are_given": "Each functional's list is the reaction energy and the barrier (electronic, in eV), and log10 of the rate constant per second at 200, 300 and 400 °C. All are for the bare face, and count from reactants that lie apart, so crowding changes them. A rate is the constant times each reactant's coverage, and a landing's is for one site at its dose's pressure. The bonds and the prefactor are rev-vdW-DF2's, and the prefactor goes with the electronic barrier at 300 °C. The lists of fastest steps rank only scissions, chosen transfers and desorption, and not additions or most other reverse steps, which may be faster.", "cycle": {"simulation": "rev-vdW-DF2's at 250 °C", "outcome": "self-limited growth, off the film's composition", "its last cycle's balance for each Ti atom, to two figures, without traces but with side reactions, which an endless supply of gas can make huge": "1.1 Ti(N(CH3)2)2Cl2(g) + 3.8 SiH4(g) → TiSi2(s) + 0.13 TiCl4(g) + 0.076 SiH3N(CH3)2(g) + 2.2 CH3NCH2(g) + 1.6 SiH3Cl(g) + 6 H2(g)", "route": "One closed route along that cycle's net flows, for one unit of TiSi2. Others run beside it, so its net reaction needn't be the balance.", "net": {"reaction": "Ti(N(CH3)2)2Cl2(g) + 4 SiH4(g) → TiSi2(s) + 2 CH3NCH2(g) + 2 SiH3Cl(g) + 6 H2(g)", "electronic energy, and free energy at 200, 300 and 400 °C with each gas at 1 bar, in eV": {"rev-vdW-DF2": [2.58, -0.75, -1.34, -1.95], "r²SCAN+rVV10": [3.05, -0.28, -0.87, -1.48], "optB88-vdW": [3.09, -0.24, -0.83, -1.44], "RPBE": [2.67, -0.67, -1.26, -1.87]}, "agreement": "The functionals agree on the sign at 300 °C, where they differ by up to 0.51 eV, or 47% of its mean size.", "by_other_methods": {"about": "Enthalpy at 298 K, partly from measurement. The gases and the solid's free atoms are in each method, in Gaussians, with rev-vdW-DF2's vibrations. The atoms condense by their elements' measured enthalpies of sublimation (CRC Handbook, 2000), and a compound forms from its elements in rev-vdW-DF2. It has no spin–orbit coupling, whose lowering of a heavy atom would put deposition further downhill. No rate or simulation uses it. Against the tabulated enthalpies of 12 reductions of gaseous halides and oxides by H₂, the mean absolute error was 0.46 eV (20% of the mean size) in ωB97M-V, 0.55 (23%) in ωB97M(2) and 0.35 (15%) in CCSD(T). So ωB97M-V missed our pass mark (0.5 eV and 15%). On the 26 reactions by which the slabs' methods were checked, the mean absolute error was 0.72 eV (21% of the mean size) in ωB97M-V, 0.85 (25%) in ωB97M(2) and 0.32 (9.4%) in CCSD(T). On the 3 that burn ligands, the mean absolute error was 1.68 eV (2.7% of the mean size) in ωB97M-V, 1.68 (2.7%) in ωB97M(2) and 0.32 (2.1%) in CCSD(T) (on the 1 that gave a value). No scored case had Rh or Ir.", "enthalpy_at_25_°C_eV": {"CCSD(T)": 1.87, "ωB97M-V": 1.49, "ωB97M(2)": 1.94}}}, "doses": [{"dose": "Ti(N(CH3)2)2Cl2", "sum": "Ti(N(CH3)2)2Cl2(g) + Cl* → TiCl3* + 2 CH3NCH2(g) + 2 H*", "steps": [{"step": "Ti(N(CH3)2)2Cl2(g) → Ti(N(CH3)2)2Cl2*", "rev-vdW-DF2": [-3.4, 0.0, 3.7, 3.7, 3.7], "r²SCAN+rVV10": [-3.68, 0.0, 3.7, 3.7, 3.7], "optB88-vdW": [-3.46, 0.0, 3.7, 3.7, 3.7], "RPBE": [-1.18, 0.0, 3.7, 3.7, 3.7]}, {"step": "Ti(N(CH3)2)2Cl2* → Ti(CH3NCH2)(N(CH3)2)Cl2* + H*", "times": "2", "rev-vdW-DF2": [-1.22, 0.47, 9.4, 10.0, 10.5], "r²SCAN+rVV10": [-1.22, 0.6, 8.1, 8.9, 9.6], "optB88-vdW": [-1.1, 0.59, 8.2, 9.0, 9.6], "RPBE": [-0.89, 0.71, 6.9, 8.0, 8.7], "bonds_at_the_saddle": "C–H 1.48 Å", "log10_prefactor": 14.2}, {"step": "Ti(CH3NCH2)(N(CH3)2)Cl2* → Ti(N(CH3)2)Cl2* + CH3NCH2*", "times": "2", "rev-vdW-DF2": [-1.07, 0.08, 12.0, 12.1, 12.2], "r²SCAN+rVV10": [-1.1, 0.09, 11.8, 11.9, 12.1], "optB88-vdW": [-0.98, 0.1, 11.8, 11.9, 12.0], "RPBE": [-0.96, 0.06, 12.1, 12.2, 12.3], "bonds_at_the_saddle": "Ti–N 2.65 Å", "log10_prefactor": 12.8}, {"step": "Ti(N(CH3)2)Cl2* → TiCl2* + N(CH3)2*", "rev-vdW-DF2": [-0.04, 0.58, 6.6, 7.6, 8.4], "r²SCAN+rVV10": [-0.03, 0.66, 5.8, 7.0, 7.8], "optB88-vdW": [0.09, 0.6, 6.4, 7.5, 8.2], "RPBE": [0.21, 0.56, 6.9, 7.9, 8.6], "bonds_at_the_saddle": "Ti–N 3.43 Å", "log10_prefactor": 12.8}, {"step": "Ti(N(CH3)2)Cl2* + N(CH3)2* → Ti(N(CH3)2)2Cl2*", "rev-vdW-DF2": [1.01, 1.54, -3.9, -1.0, 1.0], "r²SCAN+rVV10": [0.99, 1.66, -5.2, -2.1, 0.1], "optB88-vdW": [0.83, 1.45, -2.9, -0.2, 1.7], "RPBE": [0.8, 1.43, -2.7, 0.0, 1.8], "bonds_at_the_saddle": "Ti–N 2.70 Å", "log10_prefactor": 12.5}, {"step": "CH3NCH2* → CH3NCH2(g)", "times": "2", "rev-vdW-DF2": [2.88, 2.88, -12.1, -6.9, -3.2], "r²SCAN+rVV10": [3.06, 3.06, -14.1, -8.5, -4.6], "optB88-vdW": [2.79, 2.79, -11.2, -6.1, -2.6], "RPBE": [1.59, 1.59, 1.5, 4.4, 6.4], "log10_prefactor": 18.4}, {"step": "TiCl2* + Cl* → TiCl3*", "rev-vdW-DF2": [0.57, 0.94, 3.1, 4.8, 6.0], "r²SCAN+rVV10": [0.56, 0.98, 2.7, 4.5, 5.8], "optB88-vdW": [0.53, 0.9, 3.5, 5.2, 6.4], "RPBE": [0.45, 0.88, 3.7, 5.4, 6.5], "bonds_at_the_saddle": "Ti–Cl 2.91 Å", "log10_prefactor": 13.1}]}, {"dose": "SiH4", "sum": "TiCl3* + 4 SiH4(g) + 2 H* → TiSi2(s) + 2 SiH3Cl(g) + 6 H2(g) + Cl*", "steps": [{"step": "TiCl3* → TiCl2* + Cl*", "rev-vdW-DF2": [-0.57, 0.37, 8.7, 9.4, 9.8], "r²SCAN+rVV10": [-0.56, 0.42, 8.2, 8.9, 9.5], "optB88-vdW": [-0.53, 0.37, 8.7, 9.4, 9.8], "RPBE": [-0.45, 0.43, 8.0, 8.8, 9.4], "bonds_at_the_saddle": "Ti–Cl 2.91 Å", "log10_prefactor": 12.6}, {"step": "TiCl2* → TiCl* + Cl*", "rev-vdW-DF2": [-0.51, 0.35, 9.0, 9.6, 10.1], "r²SCAN+rVV10": [-0.51, 0.39, 8.6, 9.3, 9.8], "optB88-vdW": [-0.47, 0.33, 9.1, 9.7, 10.2], "RPBE": [-0.37, 0.38, 8.7, 9.4, 9.8], "bonds_at_the_saddle": "Ti–Cl 2.83 Å", "log10_prefactor": 12.7}, {"step": "SiH4(g) → SiH4*", "times": "4", "rev-vdW-DF2": [-2.4, 0.0, 5.2, 5.1, 5.1], "r²SCAN+rVV10": [-2.57, 0.0, 5.2, 5.1, 5.1], "optB88-vdW": [-2.27, 0.0, 5.2, 5.1, 5.1], "RPBE": [-1.66, 0.0, 5.2, 5.1, 5.1]}, {"step": "TiCl* → Ti* + Cl*", "rev-vdW-DF2": [-0.4, 0.46, 7.8, 8.6, 9.2], "r²SCAN+rVV10": [-0.39, 0.51, 7.3, 8.2, 8.9], "optB88-vdW": [-0.36, 0.46, 7.8, 8.6, 9.2], "RPBE": [-0.2, 0.54, 7.0, 8.0, 8.7], "bonds_at_the_saddle": "Ti–Cl 2.94 Å", "log10_prefactor": 12.7}, {"step": "SiH4* → SiH3* + H*, with no saddle by assumption", "times": "4", "note": "Many starts of SiH4* fell apart as they relaxed on the learned potential PET-MAD, so the simulation lets it split and rejoin with no saddle, beside any path that has one. DFT didn't test that.", "reaction_energy_eV": {"rev-vdW-DF2": -1.04, "r²SCAN+rVV10": -1.08, "optB88-vdW": -1.04, "RPBE": -0.99}}, {"step": "SiH3* → SiH2* + H*", "times": "2", "rev-vdW-DF2": [-0.64, 0.56, 7.4, 8.4, 9.1], "r²SCAN+rVV10": [-0.66, 0.68, 6.1, 7.3, 8.2], "optB88-vdW": [-0.6, 0.59, 7.2, 8.2, 8.9], "RPBE": [-0.5, 0.75, 5.5, 6.8, 7.7], "bonds_at_the_saddle": "Si–H 2.02 Å", "log10_prefactor": 13.4}, {"step": "SiH2* → SiH* + H*", "times": "2", "rev-vdW-DF2": [-0.86, 0.38, 9.8, 10.5, 10.9], "r²SCAN+rVV10": [-0.9, 0.35, 10.1, 10.7, 11.1], "optB88-vdW": [-0.84, 0.41, 9.5, 10.2, 10.7], "RPBE": [-0.8, 0.33, 10.3, 10.9, 11.3], "bonds_at_the_saddle": "Si–H 2.12 Å", "log10_prefactor": 13.8}, {"step": "SiH3* + Cl* → SiH3Cl*", "times": "2", "note": "Its lowest proposed path only rose, with no saddle, so the barrier is a lower bound for that path.", "rev-vdW-DF2": [1.53, 1.56, -3.3, -0.4, 1.6], "r²SCAN+rVV10": [1.57, 1.64, -4.2, -1.1, 1.0], "optB88-vdW": [1.52, 1.53, -3.0, -0.2, 1.8], "RPBE": [1.34, 1.37, -1.3, 1.3, 3.0], "log10_prefactor": 13.3}, {"step": "SiH3Cl* → SiH3Cl(g)", "times": "2", "rev-vdW-DF2": [2.65, 2.65, -10.9, -6.1, -2.8], "r²SCAN+rVV10": [2.79, 2.79, -12.5, -7.4, -3.8], "optB88-vdW": [2.54, 2.54, -9.8, -5.2, -2.0], "RPBE": [1.71, 1.71, -0.9, 2.2, 4.3], "log10_prefactor": 17.2}, {"step": "SiH* → Si* + H*", "times": "2", "rev-vdW-DF2": [-0.9, 0.25, 10.6, 11.0, 11.3], "r²SCAN+rVV10": [-0.99, 0.23, 10.7, 11.1, 11.4], "optB88-vdW": [-0.88, 0.27, 10.3, 10.7, 11.1], "RPBE": [-0.83, 0.26, 10.5, 10.9, 11.2], "bonds_at_the_saddle": "Si–H 2.11 Å", "log10_prefactor": 13.2}, {"step": "2 H* → H2*", "times": "6", "rev-vdW-DF2": [2.3, 2.41, -12.1, -7.6, -4.4], "r²SCAN+rVV10": [2.49, 2.59, -14.1, -9.2, -5.8], "optB88-vdW": [2.28, 2.4, -12.1, -7.5, -4.4], "RPBE": [2.16, 2.29, -10.9, -6.5, -3.5], "bonds_at_the_saddle": "H–H 0.84 Å", "log10_prefactor": 13.6}, {"step": "H2* → H2(g)", "times": "6", "rev-vdW-DF2": [0.38, 0.38, 10.9, 11.4, 11.8], "r²SCAN+rVV10": [0.42, 0.42, 10.5, 11.1, 11.5], "optB88-vdW": [0.36, 0.36, 11.2, 11.7, 12.0], "RPBE": [0.17, 0.17, 13.0, 13.1, 13.1], "log10_prefactor": 14.8}, {"step": "Ti* → Ti(s)", "reaction_energy_eV": {"rev-vdW-DF2": 0.0, "r²SCAN+rVV10": -0.03, "optB88-vdW": -0.03, "RPBE": 0.03}}, {"step": "1/2 Ti(s) + Si* → 1/2 TiSi2(s)", "times": "2", "reaction_energy_eV": {"rev-vdW-DF2": -0.57, "r²SCAN+rVV10": -0.64, "optB88-vdW": -0.48, "RPBE": -0.68}}]}]}, "competing_reactions": {"fastest_steps_of_each_reactant_and_ligand": {"Ti(N(CH3)2)2Cl2*": [{"step": "Ti(N(CH3)2)2Cl2* → Ti(N(CH3)2)2Cl* + Cl*, with no saddle by assumption", "note": "Many starts of Ti(N(CH3)2)2Cl2* fell apart as they relaxed on the learned potential PET-MAD, so the simulation lets it split and rejoin with no saddle, beside any path that has one. DFT didn't test that.", "reaction_energy_eV": {"rev-vdW-DF2": -1.39, "r²SCAN+rVV10": -1.36, "optB88-vdW": -1.29, "RPBE": -1.27}}, {"step": "Ti(N(CH3)2)2Cl2* → Ti(CH3NCH2)(N(CH3)2)Cl2* + H*", "values": "as above"}, {"step": "Ti(N(CH3)2)2Cl2* → Ti(N(CH3)2)2Cl* + Cl*", "rev-vdW-DF2": [-1.39, 0.47, 8.1, 8.9, 9.4], "r²SCAN+rVV10": [-1.36, 0.58, 6.9, 7.8, 8.6], "optB88-vdW": [-1.29, 0.54, 7.3, 8.2, 8.9], "RPBE": [-1.27, 0.59, 6.8, 7.8, 8.5], "bonds_at_the_saddle": "Ti–Cl 3.01 Å", "log10_prefactor": 13.0}, {"step": "Ti(N(CH3)2)2Cl2* → Ti(N(CH3)2)2Cl2(g)", "rev-vdW-DF2": [3.4, 3.4, -14.3, -8.2, -3.9], "r²SCAN+rVV10": [3.68, 3.68, -17.3, -10.6, -6.0], "optB88-vdW": [3.46, 3.46, -14.9, -8.7, -4.4], "RPBE": [1.18, 1.18, 9.3, 11.3, 12.7], "log10_prefactor": 21.7}], "SiH4*": [{"step": "SiH4* → SiH3* + H*, with no saddle by assumption", "values": "as above"}, {"step": "SiH4* → SiH3* + H*", "rev-vdW-DF2": [-1.04, 0.42, 9.0, 9.7, 10.3], "r²SCAN+rVV10": [-1.08, 0.48, 8.3, 9.2, 9.8], "optB88-vdW": [-1.04, 0.43, 8.9, 9.6, 10.2], "RPBE": [-0.99, 0.48, 8.4, 9.2, 9.8], "bonds_at_the_saddle": "Si–H 2.81 Å", "log10_prefactor": 13.4}, {"step": "SiH4* → SiH4(g)", "rev-vdW-DF2": [2.4, 2.4, -8.9, -4.5, -1.4], "r²SCAN+rVV10": [2.57, 2.57, -10.7, -6.0, -2.7], "optB88-vdW": [2.27, 2.27, -7.5, -3.3, -0.4], "RPBE": [1.66, 1.66, -0.9, 2.1, 4.2], "log10_prefactor": 16.6}], "N(CH3)2*": [{"step": "N(CH3)2* → CH3NCH2* + H*", "rev-vdW-DF2": [-1.29, 0.78, 5.8, 7.1, 7.9], "r²SCAN+rVV10": [-1.33, 0.81, 5.5, 6.8, 7.7], "optB88-vdW": [-1.24, 0.8, 5.6, 6.8, 7.7], "RPBE": [-1.05, 0.86, 4.9, 6.3, 7.3], "bonds_at_the_saddle": "C–H 1.84 Å", "log10_prefactor": 13.9}]}, "the_precursor_alone": {"about": "One dose and purge of the precursor on the clean face at 400 °C, in rev-vdW-DF2's simulation.", "gases_given_off_less_taken_up_per_nm2": {"CH3NCH2(g)": 12, "H2(g)": 6.6, "Ti(N(CH3)2)2Cl2(g)": -6.4, "TiCl4(g)": 1.6, "HCN(g)": 0.59, "TiCl3(g)": 0.082}, "left_on_each_nm2": {"Ti*": 2.6, "H*": 2.2, "TiCl3*": 2.0, "C*": 0.6, "TiCl2*": 0.091, "CH3NCH*": 0.081}, "doubt": "For its gases to leave at 400 °C, the model's crowding has to weaken their binding: HCN's by at least 1.7 eV. On a real face they may stay, or react in another way.", "one_of_its_routes": "Ti(N(CH3)2)2Cl2(g) → 2/3 TiCl3* + 1/3 Ti* + 2 CH3NCH2(g) + H2(g)", "steps": [{"step": "Ti(N(CH3)2)2Cl2(g) → Ti(N(CH3)2)2Cl2*", "values": "as above"}, {"step": "Ti(N(CH3)2)2Cl2* → Ti(CH3NCH2)(N(CH3)2)Cl2* + H*", "values": "as above"}, {"step": "Ti(CH3NCH2)(N(CH3)2)Cl2* → Ti(N(CH3)2)Cl2* + CH3NCH2*", "values": "as above"}, {"step": "Ti(N(CH3)2)Cl2* → Ti(N(CH3)2)Cl* + Cl*", "times": "1/3", "rev-vdW-DF2": [-0.49, 0.41, 8.2, 8.9, 9.5], "r²SCAN+rVV10": [-0.48, 0.45, 7.8, 8.6, 9.2], "optB88-vdW": [-0.41, 0.44, 7.9, 8.7, 9.3], "RPBE": [-0.33, 0.53, 7.0, 7.9, 8.6], "bonds_at_the_saddle": "Ti–Cl 2.96 Å", "log10_prefactor": 12.6}, {"step": "Ti(N(CH3)2)Cl2* → TiCl2* + N(CH3)2*", "times": "2/3", "values": "as above"}, {"step": "Ti(N(CH3)2)Cl* → Ti(N(CH3)2)* + Cl*", "times": "1/3", "rev-vdW-DF2": [-0.39, 0.41, 8.3, 9.0, 9.5], "r²SCAN+rVV10": [-0.36, 0.45, 7.8, 8.7, 9.3], "optB88-vdW": [-0.31, 0.41, 8.3, 9.1, 9.6], "RPBE": [-0.14, 0.46, 7.7, 8.5, 9.1], "bonds_at_the_saddle": "Ti–Cl 2.90 Å", "log10_prefactor": 12.6}, {"step": "TiCl2* + Cl* → TiCl3*", "times": "2/3", "values": "as above"}, {"step": "Ti(N(CH3)2)* → Ti(CH3NCH2)* + H*", "rev-vdW-DF2": [-1.59, 0.01, 13.0, 13.1, 13.1], "r²SCAN+rVV10": [-1.66, 0.02, 13.0, 13.1, 13.1], "optB88-vdW": [-1.55, 0.04, 13.0, 13.1, 13.1], "RPBE": [-1.38, 0.1, 12.7, 12.7, 12.8], "bonds_at_the_saddle": "C–H 1.39 Å", "log10_prefactor": 13.2}, {"step": "Ti(CH3NCH2)* → Ti* + CH3NCH2*", "rev-vdW-DF2": [0.24, 0.64, 6.2, 7.4, 8.2], "r²SCAN+rVV10": [0.26, 0.71, 5.5, 6.7, 7.7], "optB88-vdW": [0.29, 0.66, 5.9, 7.1, 8.0], "RPBE": [0.44, 0.72, 5.3, 6.6, 7.6], "bonds_at_the_saddle": "Ti–N 3.95 Å", "log10_prefactor": 13.0}, {"step": "Ti* + N(CH3)2* → Ti(N(CH3)2)*", "times": "2/3", "rev-vdW-DF2": [0.06, 0.7, 5.7, 7.1, 8.0], "r²SCAN+rVV10": [0.08, 0.79, 4.8, 6.3, 7.4], "optB88-vdW": [0.02, 0.62, 6.6, 7.8, 8.6], "RPBE": [-0.11, 0.44, 8.5, 9.4, 10.0], "bonds_at_the_saddle": "Ti–N 3.44 Å", "log10_prefactor": 13.3}, {"step": "CH3NCH2* → CH3NCH2(g)", "times": "2", "values": "as above"}, {"step": "2 H* → H2*", "values": "as above"}, {"step": "H2* → H2(g)", "values": "as above"}]}, "by_thermodynamics": {"about": "Each reactant's most favourable overall reaction by itself or with the film, whatever its rate, among the calculated solids and this network's gases, by rev-vdW-DF2's free energy at 300 °C.", "Ti(N(CH3)2)2Cl2": {"reaction": "48/5 Ti5Si3(s) + Ti(N(CH3)2)2Cl2(g) → 36/5 Ti5Si4(s) + TiCl2(s) + 6 TiH2(s) + 4 TiC(s) + 2 TiN(s)", "electronic energy, and free energy at 200, 300 and 400 °C with each gas at 1 bar, in eV": {"rev-vdW-DF2": [-14.68, -13.36, -12.89, -12.42], "r²SCAN+rVV10": [-15.17, -13.86, -13.39, -12.91], "optB88-vdW": [-15.42, -14.11, -13.64, -13.16], "RPBE": [-8.18, -6.87, -6.4, -5.92]}, "agreement": "The functionals agree on the sign at 300 °C, where they differ by up to 7.24 eV, or 63% of its mean size."}, "SiH4": {"reaction": "13/5 Ti5Si3(s) + SiH4(g) → 11/5 Ti5Si4(s) + 2 TiH2(s)", "electronic energy, and free energy at 200, 300 and 400 °C with each gas at 1 bar, in eV": {"rev-vdW-DF2": [-3.05, -1.99, -1.78, -1.58], "r²SCAN+rVV10": [-3.14, -2.07, -1.87, -1.66], "optB88-vdW": [-3.02, -1.95, -1.75, -1.54], "RPBE": [-1.92, -0.85, -0.65, -0.44]}, "agreement": "The functionals agree on the sign at 300 °C, where they differ by up to 1.22 eV, or 81% of its mean size."}}, "decomposition_in_the_gas": {"method": "Single points in Gaussian bases in our DFT code, on PBE0-D3(BJ) structures, for the single steps that a search with the learned potential OrbMol-v2 found likeliest. Saddles have transition-state theory's rates, and bonds that break without one a ceiling, from rejoining at every collision. The rates are for 10 Pa of the vapour in 100 Pa of N2, and are forward ones alone, so less is lost where the products rejoin. Surfaces, chains and routes of several steps aren't counted, and can be far faster. Against 5 measured rates of silanes' and aluminium alkyls' eliminations at high pressure, the rates were off by a mean factor of 18.1 in ωB97M-V, 19.8 in PBE0-D3(BJ) and 86.0 in r²SCAN-D4. As free-energy barriers, in ωB97M-V, 8 differences between them of over 0.2 eV (0.68 on average) were 29% off, and 100% had the right sign. So ωB97M-V missed our pass mark (tenfold, with differences under 50% off and 85% right in sign). No transition metal's rate was checked, nor the slowing at low pressure. These rates aren't in the simulation.", "Ti(N(CH3)2)2Cl2": {"fastest_at_400_°C": "Ti(N(CH3)2)2Cl2 → Ti(CH3NCH2)Cl2 + HN(CH3)2", "log10 of the calculated channels' forward rate per second at 200, 300 and 400 °C": {"ωB97M-V": [-5.5, -2.4, -0.1], "PBE0-D3(BJ)": [-4.7, -1.2, 0.9], "r²SCAN-D4": [-6.1, -1.7, 0.5], "ωB97M(2)": [-5.4, -2.3, -0.1], "CCSD(T)": [-5.7, -2.2, 0.0]}}, "SiH4": {"fastest_at_400_°C": "SiH4 → SiH2 + H2", "doubts": ["This molecule is one of the check's. At 837 °C and high pressure, ωB97M-V's rate for single molecules is 7.4 times too slow."], "log10 of the calculated channels' forward rate per second at 200, 300 and 400 °C": {"ωB97M-V": [-13.9, -9.4, -6.3], "PBE0-D3(BJ)": [-14.8, -10.2, -6.9], "r²SCAN-D4": [-15.2, -10.5, -7.2], "ωB97M(2)": [-14.9, -10.2, -7.0], "CCSD(T)": [-14.4, -9.8, -6.7]}}}}, "simulated_growth": {"about": "Simulated every 25 °C. Growth is the metal's atoms a nm² in the last cycle, and counts from 0.15. It's unlimited, as in chemical vapour deposition, if it's over 30 or if a dose of the precursor by itself still deposits over a quarter as much after 200 to 1,900 s of it, on the shared steps, which lack any traps or routes that this cycle's add. That deposit may then still be changing, by tenfold or more. What one reactant deposits otherwise is named at about that share, and etching is a net loss of the metal. Such rates assume an endless supply of gas. Self-limited growth needn't be saturated, since the cycle may clear the residues that stop a reactant by itself. A window is where growth is self-limited, the metal's share of the deposit is within 9 at.% of the film's, the precursor doesn't go on depositing with its residues, and no foreign solid is named. One is named only if it's favoured at the end of every dose (in unlimited growth, of the precursor's), among the elements and the incomplete set of compounds, nearly all binary, that were calculated. The face also has to hold over one atom a nm² of each of its foreign elements, even if only in whole ligands, so a solid may be favoured within a window too. Of several, the one that gains most for each of its atoms is named, though another may be more stable. Where the cycles swing, and no solid passes that test in all of them, one that passes it in over half of them is named. Wherever growth passed those tests as self-limited, up to five cycles were also run with the precursor's dose 100 times as long, and likewise with that of any co-reactant with Al or Zn. The precursor's part of a deposit is its metal, and that co-reactant's is all the rest. Unless that part was then under 4.5 atoms a nm², or under 7.5 times the usual growth, whole runs followed with the dose 10 and 100 times as long, and one that swings gives its mean. A rise from one length to the next is steep if each usual dose's length adds over 0.15 atoms a nm², and over a quarter of the usual growth. Growth doesn't count as self-limited where that part passes 45 atoms a nm² (80 for the precursor on a metal, with a co-reactant of Si or B, or with one of Al or Zn where the precursor alone deposits under 0.15) with or after a steep rise, even if it then levels off. Where the hundredfold dose gave under 45, but over 13.5 and over 22.5 times the usual growth, a dose 1,000 times as long was run too, which counts only if its own rise is steep. All those runs start from the clean face, which a longer dose can poison sooner, so a rise can be missed. The amounts are given up to 400 °C, and not for the further runs. All four functionals put every checked deposition from a halide, a carbonyl or RuO4 too far uphill, by about half of its enthalpy's mean size, so a lack of growth, or etching, may be false even where they agree.", "doubt": "Any metal from the precursor by itself grows at this compound face's rates, though it would soon cover the face, so such growth may be false. The precursor's carbon has no sink in the model's main runs, so any that stays shuts the face, and limits the growth by assumption. A lack of deposition by the precursor alone, or a window's upper end, is therefore no sign that it's stable. In the other limit, if its carbon can also become graphite with no barrier, which may be too easy, the precursor alone first goes on depositing at 300 °C in rev-vdW-DF2. Only bare C atoms and chains become graphite, so any other fragments can jam the face, and delay that by over 100 K. At 275 °C in r²SCAN+rVV10 the cycles don't settle, but swing, and their mean is given. Such swings need the model's uniform layer, and may not be real. Whether rev-vdW-DF2 has a window rests on which adsorbates are assumed to crowd each other.", "rev-vdW-DF2": {"°C": [100, 150, 200, 250, 300, 350, 400], "Ti in a cycle": [0, 0.0075, 0.09, 0.32, 0.099, 0, 0], "Si in a cycle": [0, 0, 0.64, 0.2, 0, 0], "Ti from the precursor alone, with no sink for its carbon": [0, 0, 0, 0.063, 0.15, 0], "the same if its residues can form solids": [0, 0, 0, 0.063, 0.56, 1.9], "Ti from the precursor alone, if its residues can form solids, and its carbon graphite, with no barrier": [0, 0, 0, 0.063, 0.56, 1.9], "atoms a nm² in a cycle with longer doses of Ti(N(CH3)2)2Cl2": {"250 °C, where a longer dose's amounts are still changing": {"times as long": [1, 10, 100], "Ti": [0.32, 0.9, 10], "Si": [0.64, 1.8, 10]}}, "still_changing_in_the_last_cycle": "250 to 275 and 325 °C", "earlier_cycles_that_did_grow_where_the_last_doesn't,_if_ten_or_more": {"275 °C": 86, "300 °C": 17, "325 °C": 14}, "C left in broken ligands by its first dose": [5.0, 5.0, 4.9, 2.6, 1.5, 0.84, 0.78], "at_200_°C_where_the_cycles_give_no_growth": {"left_on_each_nm2": {"SiH4*": 5.0, "H*": 4.9, "CH3NCH*": 1.8, "TiCl3*": 1.6}}}, "r²SCAN+rVV10": {"°C": [100, 150, 200, 250, 300, 350, 400], "Ti in a cycle": [0, 0, 0, 0.087, 0.29, 0], "Si in a cycle": [0, 0, 0.0091, 0.59, 0], "Ti from the precursor alone, with no sink for its carbon": [0, 0, 0, 0, 0.059, 0], "the same if its residues can form solids": [0, 0, 0, 0, 0.059], "Ti from the precursor alone, if its residues can form solids, and its carbon graphite, with no barrier": [0, 0, 0, 0, 0.059], "atoms a nm² in a cycle with longer doses of Ti(N(CH3)2)2Cl2": {"275 °C": {"times as long": [1, 10, 100], "Ti": [1.2, 5.0], "Si": [0.88, 1.7, 5.0]}, "300 °C": {"times as long": [1, 10, 100], "Ti": [0.29, 0.71, 10], "Si": [0.59, 1.4, 10]}}, "still_changing_in_the_last_cycle": "200 to 225, 300 and 375 °C", "earlier_cycles_that_did_grow_where_the_last_doesn't,_if_ten_or_more": {"350 °C": 10}, "where_the_layer_swings_from_cycle_to_cycle_so_that_the_last_ones'_mean_is_given": "275 °C", "C left in broken ligands by its first dose": [3.9, 4.5, 1.6], "at_250_°C_where_the_cycles_give_no_growth": {"most_limiting_step": "TiCl2* → TiCl* + Cl*, in the dose and purge of SiH4. Its barrier on the bare face is 0.39 eV. Made ten times faster both ways, it raises the growth a few cycles later from 0.088 to 0.21, the most of 16 tried that pile up no residue. Over the last 20 of 200 more cycles the mean growth is 0.16 with that haste, and 0.09 without."}}, "optB88-vdW": {"°C": [100, 150, 200, 250, 300, 350, 400], "Ti in a cycle": [0, 0.0069, 0.067, 0.1, 0.098, 0, 0], "Si in a cycle": [0, 0, 0.068, 0.2, 0.2, 0, 0], "Ti from the precursor alone, with no sink for its carbon": [0, 0, 0, 0.038, 0, 0], "the same if its residues can form solids": [0, 0, 0, 0.038, 0.37, 1.7], "Ti from the precursor alone, if its residues can form solids, and its carbon graphite, with no barrier": [0, 0, 0, 0.038, 0.37, 1.7], "still_changing_in_the_last_cycle": "300 to 325 °C", "earlier_cycles_that_did_grow_where_the_last_doesn't,_if_ten_or_more": {"250 °C": 36, "325 °C": 11}, "C left in broken ligands by its first dose": [4.9, 4.7, 5.2, 2.8, 1.8, 1.2, 0.97], "at_200_°C_where_the_cycles_give_no_growth": {"left_on_each_nm2": {"SiH4*": 4.5, "H*": 4.4, "TiCl3*": 2.1, "Si*": 1.4}, "most_limiting_step": "None was confirmed. Making TiCl* → Ti* + Cl* ten times faster both ways raises the growth a few cycles later from 0.067 to 0.1, the most of 15 tried that pile up no residue, but that gain fades. Over the last 20 of 200 more cycles the mean growth is 0.074 with that haste, and 0.07 without. No other step was followed so long."}}, "RPBE": {"°C": [100, 150, 200, 250, 300, 350, 400], "Ti in a cycle": [0, 0.0056, 0.34, 0, 0, 0.0064, 0.023], "Si in a cycle": [0, 0, 0.27, 0, 0, 0.013, 0.045], "Ti from the precursor alone, with no sink for its carbon": [0, 0, 0, 0, 0, 0.024, 0.022], "the same if its residues can form solids": [0, 0, 0, 0.018, 0.02, 0.084, 0.22], "Ti from the precursor alone, if its residues can form solids, and its carbon graphite, with no barrier": [0, 0, 0, 0.018, 0.02, 0.084, 0.22], "still_changing_in_the_last_cycle": "125, 225 and 425 °C", "earlier_cycles_that_did_grow_where_the_last_doesn't,_if_ten_or_more": {"225 °C": 27}, "C left in broken ligands by its first dose": [2.1, 1.6, 1.9, 1.9, 1.5, 1.0, 0.98], "at_175_°C_where_the_cycles_give_no_growth": {"left_on_each_nm2": {"SiH4*": 2.4, "TiCl3*": 2.2, "SiH3*": 0.39}, "most_limiting_step": "2 H* → H2*, in the dose and purge of Ti(N(CH3)2)2Cl2. Its barrier on the bare face is 2.29 eV. Made ten times faster both ways, it raises the growth a few cycles later from 0.053 to 0.26, the most of 15 tried that pile up no residue. Over the last 20 of 200 more cycles the mean growth is 0.26 with that haste, and 0.053 without."}}, "rev-vdW-DF2, if every adsorbate crowds every other": {"50 °C": "no growth of Ti5Si3, with solid TiH2 favoured", "75 to 100 °C": "no growth of Ti5Si3, with solid TiC favoured", "125 °C": "no growth of Ti5Si3, with solid TiH2 favoured", "150 °C": "no growth of Ti5Si3, with solid TiC favoured", "175 °C": "no growth of Ti5Si3, with solid TiN favoured", "200 °C": "self-limited growth, off the film's composition, with solid TiN favoured", "225 °C": "self-limited growth, with solid TiC favoured", "250 °C": "self-limited growth, off the film's composition, with solid TiH2 favoured; a dose converts or removes nearly all of the main solid within reach, so the amounts may depend on that assumed depth", "275 °C": "self-limited growth, off the film's composition, with solid TiH2 favoured", "325 to 350 °C": "self-limited growth, off the film's composition; a dose converts or removes nearly all of the main solid within reach, so the amounts may depend on that assumed depth", "375 °C": "self-limited growth, off the film's composition, with solid TiC favoured", "400 °C": "unlimited growth, off the film's composition, with solid TiC favoured; a dose converts or removes nearly all of the main solid within reach, so the amounts may depend on that assumed depth", "425 °C": "no growth of Ti5Si3", "450 to 550 °C": "no growth of Ti5Si3; the precursor by itself deposits more if its residues can form Ti8C5", "575 to 600 °C": "no growth of Ti5Si3, with solid SiC favoured; the precursor by itself deposits more if its residues can form Ti8C5", "625 to 650 °C": "no growth of Ti5Si3, with solid SiC favoured; the precursor by itself deposits more if its residues can form Ti2C"}, "rev-vdW-DF2, if a metal atom can join or leave the film with one halogen, as at a kink": {"50 °C": "no growth of Ti5Si3, with solid TiH2 favoured", "75 °C": "no growth of Ti5Si3, with solid TiN favoured", "100 to 150 °C": "no growth of Ti5Si3, with solid TiC favoured", "175 to 200 °C": "no growth of Ti5Si3", "225 to 250 °C": "self-limited growth, off the film's composition", "275 °C": "no growth of Ti5Si3", "300 to 325 °C": "no growth of Ti5Si3, with solid SiC favoured", "350 to 475 °C": "no growth of Ti5Si3, with solid SiC favoured; the precursor by itself deposits more if its residues can form Ti8C5", "500 °C": "no growth of Ti5Si3, with solid SiC favoured; the precursor by itself deposits more if its residues can form TiC", "525 to 650 °C": "no growth of Ti5Si3, with solid SiC favoured"}}, "one_simulated_cycle": {"about": "Cycle 100 of rev-vdW-DF2's simulation at 250 °C, on each nm². Only the largest amounts are given.", "doses": [{"dose": "Ti(N(CH3)2)2Cl2", "gases_given_off_less_taken_up": {"CH3NCH2(g)": 0.66, "Ti(N(CH3)2)2Cl2(g)": -0.37, "H2(g)": 0.22, "SiH4(g)": 0.066, "TiCl4(g)": 0.036, "SiH2Cl2(g)": 0.0098, "SiH3Cl(g)": 0.006}, "left_after_its_purge": {"Si*": 16, "H*": 3.9, "CH2*": 3.6, "N*": 0.9, "CH3NCH*": 0.4, "TiCl3*": 0.24}, "change_in_solids": {"TiSi2(s)": 0.079}}, {"dose": "SiH4", "gases_given_off_less_taken_up": {"H2(g)": 1.7, "SiH4(g)": -1.3, "SiH3Cl(g)": 0.52, "CH3NCH2(g)": 0.029, "SiH3N(CH3)2(g)": 0.022, "Ti(N(CH3)2)2Cl2(g)": 0.0072, "TiCl4(g)": 0.0055}, "left_after_its_purge": {"Si*": 17, "H*": 4.1, "CH2*": 3.6, "N*": 0.9, "CH3NCH*": 0.36, "Cl*": 0.15}, "change_in_solids": {"TiSi2(s)": 0.24}}]}, "simulated_window_up_to_400_°C": {"rev-vdW-DF2": "none", "r²SCAN+rVV10": "none", "optB88-vdW": "none", "RPBE": "200 °C", "agreement": "The functionals disagree on whether there is one.", "rev-vdW-DF2, if every adsorbate crowds every other": "300 °C", "rev-vdW-DF2, if a metal atom can join or leave the film with one halogen, as at a kink": "none", "what the precursor's own deposition leaves of each window if its carbon can also become graphite with no barrier": {"RPBE": "200 °C"}, "self-limited growth, without the window's other conditions": {"rev-vdW-DF2": "225 to 250 °C", "r²SCAN+rVV10": "275 to 300 °C", "optB88-vdW": "225 °C", "RPBE": "200 °C"}}}